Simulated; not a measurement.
{"formula": "TiPdGe", "space_group": "P-62m", "property": "Raman spectrum", "method": {"name": "harmonic modes at Γ, from force constants by perturbation theory in r²SCAN", "program": "The DFT code, with our own scripts for the modes and their symmetries", "known_error": "In our tests on 8 metals, half of 23 measured Raman lines were met within 2.1%, but three were 13 to 15% off."}, "notes": ["Only a few kinds of bond are examined in naming a mode's motion, so it may also stretch others.", "The lines' areas aren't calculated.", "The k-points can move a metal's low modes far: in our tests a denser mesh raised one by half in one metal, and made a large imaginary one real in another.", "The remaining notes are on the crystal's structure and ground state.", "A real form can lie above another if it is made at high pressure or temperature. DFT can also misrank two forms, as r²SCAN puts rutile above anatase, and hcp Co above bcc."], "caution": "Some of these results are doubtful; see the notes after them.", "values": {"lines_allowed_by_symmetry": 10, "strongest_line_cm-1": null, "strongest_line_percent_of_area": null, "strongest_line_efficiency_1e-9_per_cm_per_sr": null, "total_efficiency_1e-9_per_cm_per_sr": null, "lines": [{"frequency_cm-1": 83, "symmetry": "E′", "kinetic_energy_and_motion": "Pd 68%, Ge 31%"}, {"frequency_cm-1": 90, "symmetry": "E″", "kinetic_energy_and_motion": "Pd 100%"}, {"frequency_cm-1": 154, "symmetry": "E′", "kinetic_energy_and_motion": "Ge 52%, Ti 46%"}, {"frequency_cm-1": 176, "symmetry": "A1′", "kinetic_energy_and_motion": "Pd 80%, Ti 20%"}, {"frequency_cm-1": 185, "symmetry": "E′", "kinetic_energy_and_motion": "Ti 53%, Pd 39%"}, {"frequency_cm-1": 195, "symmetry": "E″", "kinetic_energy_and_motion": "Ti 100%"}, {"frequency_cm-1": 217, "symmetry": "A1′", "kinetic_energy_and_motion": "Ti 80%, Pd 20%"}, {"frequency_cm-1": 231, "symmetry": "E′", "kinetic_energy_and_motion": "Ti 47%, Ge 46%; stretches Pd–Ge"}, {"frequency_cm-1": 255, "symmetry": "E′", "kinetic_energy_and_motion": "Ge 73%, Pd 21%; stretches Pd–Ge"}, {"frequency_cm-1": 260, "symmetry": "E′", "kinetic_energy_and_motion": "Ge 58%, Ti 26%, Pd 16%; stretches Pd–Ge"}], "optical_modes_by_where_symmetry_allows_them": {"Raman": "2A1′ + 2E″", "infrared": "3A2″", "Raman and infrared": "6E′", "neither Raman nor infrared": "A1″ + 2A2′"}}, "structure": {"cell": {"a": 6.595, "c": 3.714}, "sites": [["Ti", "3f", 0.4118, 0, 0], ["Pd", "3g", 0.7404, 0, 0.5], ["Ge", "1a", 0, 0, 0], ["Ge", "2d", "1/3", "2/3", 0.5]], "relaxed_in": "r²SCAN", "starting_structure": "a measured one from the Crystallography Open Database"}, "ground_state": {"method": "r²SCAN", "program": "dft", "energy_above_hull_meV_per_atom": 30, "magnetic_order": "none"}, "notes_on_the_results": {"notes": ["In r²SCAN the crystal has no gap, so any laser would be in resonance.", "A separate calculation of its harmonic spectrum, by frozen waves, found no imaginary mode at its own wavevectors.", "The remaining notes are on the crystal's structure and ground state.", "The crystal lies 30 meV per atom above another structure of this formula, one from the Materials Project in space group Pnma."]}, "run_times": {"this_property": ["r²SCAN DFPT Γ-point phonons with their ground state (9 atoms, 832 k-points): 25 min on 16 vCPUs (Intel Xeon)."]}}